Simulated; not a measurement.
{"formula": "KTl2IrBr8", "space_group": "P2/m", "property": "optical response and colour of a metal", "method": {"name": "r²SCAN+rVV10", "program": "dft", "known_error": "In our tests on 21 metals, its reflectance near 633 nm missed the measured one by 4 percentage points in the median, but by 19 to 28 in copper, TiN and AuAl₂, and in an earlier test by 38 in VN."}, "notes": ["The spectrum is that of independent particles, without local fields or spin–orbit coupling. The free electrons' damping isn't calculated, but taken as 0.1 eV. The transitions between bands are smeared by 0.1 eV, and their lifetimes, which would smooth peaks and dips, are left out.", "A reflectance is a flat surface's at normal incidence, and the colour is that of its mirror reflection in daylight. They and ε are means over polarisations. The film is free-standing and has that mean ε, and the sunlight is AM1.5G. The sphere is far smaller than the wavelength, and a value for a range is a mean over photon energy. The dip is the lowest clear local minimum from 390 to 750 nm, and its place is only rough.", "The lowest plasmon is taken as the first energy at which ε₁ rises through zero with an ε₂ under 2, or under 5 if that zero is sharp. The strongest peak of energy loss can lie far higher."], "caution": "The crystal's structure or ground state is in some doubt; see the notes after the results.", "values": {"unscreened_plasma_energy_of_free_electrons_eV": 1.28, "least_unscreened_plasma_energy_over_polarisations_eV": 1.13, "polarisation_of_plasmon_and_onset": "in the direction in which the crystal conducts best", "lowest_plasmon_eV": 0.66, "interband_onset_eV": null, "width_of_clear_window_above_plasmon_eV": 0.11, "reflectance_percent": {"450 nm": 17, "550 nm": 13, "633 nm": 16, "650 nm": 16}, "permittivity_at_633_nm": {"ε1": 3.8, "ε2": 2.6}, "dip_in_reflectance": {"wavelength_nm": 540, "reflectance_percent": 13}, "interband_ε2": {"0.5 eV": 2.6, "0.75 eV": 0.55, "1 eV": 2.4, "1.25 eV": 2.6, "1.5 eV": 2.3, "2 eV": 2.5, "3 eV": 2.2, "5 eV": 2.0}, "colour_CIELAB": {"L*": 44, "a*": 5, "b*": -5, "C*": 7}, "sunlight_absorbed_by_an_opaque_piece_percent": 82, "daylight_through_a_10_nm_film_percent": 79, "width_of_hyperbolic_range_eV": 0.08, "absorption_of_a_small_sphere_in_water_um2_per_um3": {"400 to 700 nm": 8.6, "700 to 1350 nm": 5.3}, "mean_interband_ε2_from_800_to_2500_nm": 1.9}, "structure": {"cell": {"a": 6.127, "b": 9.093, "c": 7.239, "beta": 111.75}, "sites": [["K", "1a", 0, 0, 0], ["Tl", "2k", 0, 0.2495, 0.5], ["Ir", "1b", 0, 0.5, 0], ["Br", "2m", 0.3062, 0, 0.706], ["Br", "2n", 0.2444, 0.5, 0.7959], ["Br", "4o", 0.2568, 0.307, 0.2185]], "relaxed_in": "r²SCAN+rVV10", "starting_structure": "a calculated one from the Alexandria database"}, "ground_state": {"method": "r²SCAN+rVV10", "program": "dft", "energy_above_hull_meV_per_atom": 68, "magnetic_order": "none"}, "notes_on_the_results": {"notes": ["The free electrons' plasma energy is 1.28 eV (1.5 at 29° from c, 1.2 at 51° from a and 1.1 along b). The plasmon is given for light polarised in the direction in which the crystal conducts best. With the transitions between bands, the lowest plasmon lies at 0.66 eV, where that polarisation's ε₁ rises through zero and ε₂, with the free electrons' part, is 1.2.", "Up to 8 eV, the mean ε₂ of the transitions between bands has 5 peaks, of which the lowest in energy and the most prominent are 3.3 at 1.2 eV, 2.9 at 1.8 eV, 3.5 at 4.1 eV and 7.2 at 5.6 eV. For light polarised in the direction in which the crystal conducts best, the ε₂ of the transitions between bands is already over 1 at 0.3 eV, the lowest energy that is looked at, so no onset is given. But it falls under 1 higher up. Counting only energies below 5 eV, it stays there longest from 0.53 eV, and that stretch ends at 0.77 eV. It stays under 1 from the plasmon up to 0.77 eV, which is a clear window of 0.11 eV.", "At 633 nm, depending on the polarisation, the reflectance runs from 13 to 18%, a contrast of 4 points by the unrounded values.", "Between 0.5 and 5 eV, a small sphere of it in water absorbs with its most prominent peak at 0.62 eV, where its cross-section for each volume is 33 μm² per μm³ and ε is −3.2 + 0.94i for the polarisation that absorbs most. The sphere's plasmon needs ε₁ near −3.5 and a small ε₂.", "From 0.62 eV to 0.70 eV the crystal is hyperbolic: ε₁ is negative for one polarisation and positive for another, and in both larger in size than ε₂. The loss matters least at 0.66 eV, where ε is −1.9 + 0.76i along a and 2.6 + 1.2i perpendicular to the ab plane. Its lower end is set by the positive ε₁, and just beyond it ε is 1.3 + 1.3i nearly perpendicular to the ab plane. Its upper end is set by the negative ε₁, and just beyond it ε is −0.47 + 0.65i at 4° from a.", "The remaining notes are on the crystal's structure and ground state.", "The crystal's strongest bonds, judged by their lengths, formed layers before its relaxation, and now form a three-dimensional network.", "In our runs, under 1% of the halogen-rich crystals that began from a measured structure were metals without moments. So the real crystal may distort, split its valences or take moments, and have a gap, though HSE06 seldom opened one in such a metal's own structure."]}, "run_times": {"this_property": ["r²SCAN+rVV10 single point with independent-particle optics (12 atoms, 168 k-points, 84-point k-mesh for the optics, 161 bands, k·p interpolation between the k-points): 56 s on 16 vCPUs (Intel Xeon)."]}}